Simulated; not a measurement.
{"formula": "Ag5AsO6", "space_group": "C2/m", "property": "orbital make-up of the electronic states", "method": {"name": "r²SCAN, with Löwdin's projections of the states", "program": "our DFT code", "known_error": "In our tests on 61 crystals, our DFT code and VASP agreed within 0.05 eV on a centre and 1 point on a share nine times in ten, but another choice of orbitals often changes a share by 10 to 60% of itself, and typically moves a centre by 0.1 eV, or by 0.3 for an early metal's d and 0.7 for a metal's p."}, "notes": ["Our DFT code projects the states on free atoms' orbitals, made orthogonal by Löwdin's method, and our own script averages over energy, so counts and shares are approximate.", "A shell's centre is the mean energy of the middle 80% of its filled states, over all its element's atoms, and its marks are the means around their 10% and 90% points. Its count includes its share of the bonds, so a formally empty shell has one too.", "What a shell has below the lowest energy that is counted, as in the 2s bands of N, O and F, is left out, so its count can be short.", "Energies are from the Fermi level, and states are counted down to −12 eV, or −17 for As 4s. A shell may have gaps between its marks, so its centre is a mean and needn't be a level. Weight in a distant band can pull a mark far out, and the centre too.", "Densities of states are of both spins, and are converged to about 5%, except beside narrow peaks and in dips. Those at the Fermi level are averaged over about 0.1 eV, so beside a steep edge they take in its tail.", "The rest of the states lies in shells that aren't named, such as most elements' outer s, or in no orbital, as between the atoms. Most metals' empty p shells aren't projected on, so their neighbours' counts and shares take in part of that weight."], "caution": "The crystal's structure or ground state is in some doubt; see the notes after the results.", "structure": {"cell": {"a": 5.864, "b": 9.825, "c": 5.809, "beta": 114.82}, "sites": [["Ag", "2a", 0, 0, 0], ["Ag", "4g", 0, 0.3431, 0], ["Ag", "4h", 0, 0.1762, 0.5], ["As", "2d", 0, 0.5, 0.5], ["O", "4i", 0.2737, 0, 0.6451], ["O", "8j", 0.1892, 0.3666, 0.7286]], "relaxed_in": "r²SCAN", "starting_structure": "a calculated one from the Alexandria database"}, "values": {"filled_shells": {"Ag 4d": {"electrons_per_atom": 9.7, "centre_eV": -2.9, "lower_mark_eV": -4.7, "upper_mark_eV": -1.3}, "As 4s": {"electrons_per_atom": 0.7, "centre_eV": -10.1, "lower_mark_eV": -10.3, "upper_mark_eV": -7.8}, "As 4p": {"electrons_per_atom": 1.1, "centre_eV": -6.19, "lower_mark_eV": -7.0, "upper_mark_eV": -2.2}, "O 2p": {"electrons_per_atom": 5.0, "centre_eV": -3.86, "lower_mark_eV": -6.8, "upper_mark_eV": -0.8}}, "states_at_the_fermi_level_per_eV_per_atom": 0.42, "mean_states_per_eV_per_atom_in_ranges_from_the_fermi_level": {"−1.5 to 0 eV": 0.64, "−0.3 to 0 eV": 0.55, "0 to 0.3 eV": 0.33, "0 to 1.5 eV": 0.12}, "shares_at_the_fermi_level_percent": {"O 2p": 57, "Ag 4d": 40, "the rest": 3}, "states_at_the_fermi_level_per_eV_per_atom_of_its_element": {"Ag 4d": 0.4, "As 4s": 0.003, "As 4p": 0.01, "O 2p": 0.48}}, "ground_state": {"method": "r²SCAN", "program": "our DFT code", "energy_above_hull_meV_per_atom": 72, "magnetic_order": "none"}, "notes_on_the_results": {"notes": ["Within 1.5 eV of the Fermi level the density of states, per eV and atom and averaged over about 0.1 eV, is highest (1.00) at the lower end of that range. Within 1.5 eV of the Fermi level it is lowest (0.014) at +0.75 eV.", "The remaining notes are on the crystal's structure and ground state.", "By the formula's charges, there are holes on its Ag or its anions, which r²SCAN may spread too far. So the real crystal may have moments or a gap, as most other salts with such holes do in our calculations."]}, "run_times": {"this_property": ["Our DFT code, r²SCAN single point with density of states (12 atoms, 448 k-points, 2,548-point k-mesh for the density of states): 57 s on 16 vCPUs (Intel Xeon)."]}}